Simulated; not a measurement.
{"formula": "Pt7SnSi2", "space_group": "I4/mmm", "property": "Bader charges", "method": {"name": "r²SCAN, with Bader's analysis of the density", "program": "our DFT code", "known_error": "In our tests on over 100 crystals, our DFT code's and VASP's mean charges of an element differed by 0.01 e in the median, and by about 0.3 e at most, in perchlorates, where our DFT code's match a calculation with all the electrons."}, "notes": ["Sites are numbered by element in the order of the structure's list, and are given only where an element's atoms differ by 0.05 e or more.", "A Bader charge is not an oxidation state: in a salt it's usually smaller, and in an alloy it also counts how the atoms share the space.", "Our own script averages the atoms' charges, and gives any maximum of the density on a bond between two like atoms of a non-metal or metalloid to those atoms.", "Electrons between the atoms, as in an electride, count as an atom's unless the density has a maximum there.", "The values leave out spin–orbit coupling."], "values": {"mean_charges_e": {"Pt": -0.65, "Sn": 1.21, "Si": 1.67}, "charges_of_unlike_sites_e": {"Pt1": -0.53, "Pt2": -0.72, "Pt3": -0.64}, "mean_basin_volumes_Å3": {"Pt": 18.5, "Sn": 13.9, "Si": 7.3}}, "structure": {"cell": {"a": 3.98, "c": 19.929}, "sites": [["Pt", "2a", 0, 0, 0], ["Pt", "4d", 0, 0.5, 0.25], ["Pt", "8g", 0, 0.5, 0.1056], ["Sn", "2b", 0, 0, 0.5], ["Si", "4e", 0, 0, 0.1759]], "relaxed_in": "r²SCAN", "starting_structure": "a calculated one from the Alexandria database"}, "ground_state": {"method": "r²SCAN", "program": "our DFT code", "energy_above_hull_meV_per_atom": 5, "magnetic_order": "none"}, "run_times": {"this_property": ["Our DFT code, r²SCAN single point with Bader charges (10 atoms, 675 k-points): 45 s on 4 vCPUs (AMD EPYC)."]}}